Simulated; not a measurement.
{"material": "amorphous SiO₂/largely crystalline HfO₂ with an oxide layer of 50% Ra and 50% Zr", "family": "dipole layers between amorphous silica and largely crystalline hafnia", "design": {"dopant": "Zr", "codopant": "Ra", "share": 50}, "added_cations_1e14_per_cm2": {"Ra": 3.63, "Zr": 3.63}, "method": "Learned potentials made this structure. NEP89 quenched the two films, and PET-MAD relaxed them, and then, with every mass set to 25 u, melted the middle of the stack at 5000 K, held it at 3200 K for 4.5 ps, cooled it to 1400 K in 9 ps and then to 100 K, and relaxed it. r²SCAN at 500 eV (PAW, Γ point, dipole correction) then relaxed it for up to 12 steps, towards 0.12 eV/Å. Atoms tagged 0 stayed where the potentials put them, and those tagged 2 moved as one body. The undoped stacks' and crystalline oxides' values were calculated beforehand in the DFT code, with the same PAW files. A threshold shift is the vacuum step of a blank, which is the same stack with a layer of HfO₂, less this stack's.", "check_against_measurements": "This method missed its check: for six elements, differences between mean shifts were 0.32 V off, where 0.25 was allowed and predicting no change gives 0.44. That supports a large change's direction, and not its size. The other quantities are unchecked. No measured shift was compared for Ra. No measured shift was compared for Zr.", "limits": "There is no silicon channel, gate metal or fixed charge, and the layer was put at the interface by hand. The potentials have no explicit long-range electrostatics. PET-MAD's energies favour large dipoles more than r²SCAN's do, so it probably exaggerates differences between layers. The slab's free faces can set its gap. The melt's height is fixed by an assumed volume for each oxide, which the added thickness mostly repeats.", "note": "This is one small glass. Its step scatters from glass to glass by 0.6 to 1.2 V, depending on the layer, so only the mean of many is a prediction. A state's shares are as the DFT code divides it among the atoms, and another division would give other shares.", "zero_of_the_shifts": "The blank only adds HfO₂ to HfO₂, which should shift nothing, yet its vacuum step lies 0.26 ± 0.05 V from that of the stack with no layer, for an unknown cause. So the zero of these shifts is unsure by about that much, and those from the blank were mostly more negative than the measured ones.", "threshold_shift_of_all_cells_V": {"mean": -0.737, "standard_error": 0.071, "cells": 128, "mean_from_the_stack_with_no_layer": -0.472}, "r2SCAN": {"vacuum_step_hafnia_less_silica_eV": -0.721, "slab_gap_eV": 4.201, "highest_filled_state_shares": {"O": 0.95, "Si": 0.0, "Hf": 0.05, "Zr": 0.0, "Ra": 0.0}, "lowest_empty_state_shares": {"O": 0.57, "Si": 0.04, "Hf": 0.04, "Zr": 0.09, "Ra": 0.26}, "threshold_shift_V": -0.662, "largest_force_left_eV_per_angstrom": 0.553, "dopants": {"Ra": {"effective_coordination_number": 6.11, "oxygen_bond_angstrom": 2.781, "share_of_its_oxygens_on_Si": 0.24, "share_of_its_oxygens_on_Hf": 0.67}, "Zr": {"effective_coordination_number": 4.25, "oxygen_bond_angstrom": 2.026, "share_of_its_oxygens_on_Si": 0.38, "share_of_its_oxygens_on_Hf": 0.44}}, "Si_O_Si_bridges": 45, "oxygens_on_one_Si": 6, "O_O_bonds": 0}, "structure_from_the_learned_potentials": {"cell_angstrom": [10.5, 10.5, 30.0], "elements": "O O O O O O O O Si O Si O O O Si O Si O O Si O Si O O Si Si Si O O O Si O O O Si O Si O O O Si O O O O O O O O Si Si Si Si O Si O O O O Si O O Si O Si O Si O O O Si Si Hf O O Hf Hf O O O O Hf O O O O O Hf O Hf O O O O Hf O O Hf O Hf O Hf O O O O O O Hf O O O O Hf Hf Hf O Hf O O Hf O O O Hf O Hf O O O Hf Hf O O Hf O Hf O O O Hf O Hf O Zr O O Zr O Zr O Ra O Ra Zr O O O Ra O O O Ra O", "tags": "00101010110110110010100000011110010101010110100010100010111100111010101121212222121221211112112121121212221122221211212211212212212211211112121111111111111111111111", "positions_angstrom": [[5.346, 7.885, 5.806], [6.791, 5.822, 6.206], [7.91, 10.308, 10.73], [0.037, 2.566, 7.022], [6.152, 6.127, 12.189], [3.437, 4.273, 8.441], [8.946, 5.621, 12.229], [1.665, 0.792, 6.053], [4.43, 9.642, 11.452], [9.571, 1.625, 9.923], [1.586, 2.216, 6.816], [7.37, 4.842, 10.33], [0.478, 8.122, 11.983], [2.336, 8.826, 7.552], [8.026, 1.063, 9.708], [1.62, 2.825, 10.306], [7.77, 0.373, 6.654], [4.191, 5.452, 6.182], [7.228, 3.896, 12.904], [1.474, 7.513, 8.028], [6.865, 2.116, 10.161], [8.383, 5.905, 6.476], [7.542, 0.557, 8.25], [5.347, 9.317, 8.002], [9.937, 8.491, 6.266], [5.214, 8.133, 9.117], [2.143, 9.734, 6.191], [10.165, 3.353, 11.907], [8.29, 8.118, 11.995], [4.136, 8.497, 10.279], [9.829, 0.919, 13.326], [5.153, 6.782, 8.201], [8.458, 3.424, 8.341], [5.666, 1.875, 12.402], [2.932, 2.97, 9.256], [5.883, 9.203, 12.15], [5.375, 6.476, 6.604], [7.966, 5.617, 15.667], [8.534, 5.994, 8.101], [3.001, 7.143, 12.14], [9.028, 3.075, 6.843], [8.333, 1.587, 13.273], [9.973, 4.928, 9.889], [8.937, 9.77, 6.355], [1.098, 5.61, 11.736], [9.098, 7.178, 5.729], [3.725, 9.862, 5.75], [1.899, 6.135, 7.249], [0.444, 1.02, 12.068], [8.52, 4.809, 9.211], [7.192, 8.924, 11.161], [2.922, 4.879, 7.01], [5.168, 9.394, 6.373], [10.449, 7.977, 7.72], [9.64, 8.302, 12.894], [0.84, 8.941, 5.487], [6.659, 8.094, 9.89], [4.846, 0.363, 10.462], [9.518, 9.847, 13.429], [0.247, 2.193, 10.915], [6.382, 10.398, 5.94], [2.355, 1.893, 8.202], [1.606, 7.114, 11.323], [4.228, 2.784, 10.229], [6.884, 2.401, 13.336], [8.192, 1.866, 6.146], [5.401, 1.828, 10.79], [2.261, 3.598, 6.218], [1.635, 7.293, 9.676], [8.988, 4.465, 5.991], [10.199, 4.91, 11.488], [7.4, 5.171, 11.927], [4.054, 2.396, 24.088], [1.468, 6.344, 15.079], [2.765, 4.149, 24.458], [6.066, 5.869, 15.937], [1.388, 4.148, 22.988], [0.266, 9.399, 22.692], [8.046, 5.892, 22.498], [8.04, 9.393, 22.497], [5.782, 7.501, 17.043], [4.051, 9.396, 24.089], [7.025, 5.845, 18.818], [5.519, 5.897, 22.69], [5.205, 7.646, 24.509], [4.166, 0.702, 20.393], [2.792, 9.397, 22.506], [5.676, 4.138, 19.116], [1.866, 5.953, 18.771], [0.632, 4.196, 18.811], [2.034, 9.825, 15.424], [8.01, 7.645, 24.45], [6.816, 0.653, 20.839], [1.769, 2.54, 18.668], [1.388, 7.649, 22.99], [9.956, 5.616, 19.713], [2.76, 0.647, 24.46], [2.973, 9.425, 20.366], [4.129, 7.651, 20.571], [4.056, 5.896, 24.086], [9.499, 3.057, 19.087], [6.64, 4.148, 22.983], [1.714, 0.649, 20.861], [10.451, 7.649, 24.513], [5.207, 4.147, 24.511], [2.762, 7.649, 24.462], [6.948, 9.44, 18.781], [1.654, 4.143, 20.791], [9.299, 9.396, 24.081], [2.796, 5.9, 22.505], [0.269, 2.399, 22.692], [5.515, 9.399, 22.693], [5.817, 4.117, 16.979], [9.301, 2.398, 24.082], [8.114, 9.516, 20.4], [5.561, 0.585, 18.931], [5.202, 0.648, 24.513], [2.899, 2.335, 20.333], [8.009, 0.649, 24.446], [10.449, 0.648, 24.51], [3.12, 5.843, 20.407], [9.277, 0.518, 19.911], [8.012, 4.15, 24.459], [6.844, 7.649, 20.817], [6.632, 0.648, 22.981], [8.043, 2.406, 22.498], [0.469, 7.433, 19.209], [0.272, 5.9, 22.697], [10.454, 4.146, 24.512], [1.669, 9.094, 18.824], [1.386, 0.648, 22.988], [9.301, 5.896, 24.084], [6.901, 2.321, 18.853], [7.128, 4.151, 20.771], [6.635, 7.648, 22.98], [4.514, 5.861, 18.844], [5.604, 7.659, 19.089], [4.228, 4.009, 20.541], [1.633, 7.582, 20.903], [2.794, 2.394, 22.506], [8.17, 6.036, 20.399], [5.516, 2.399, 22.692], [8.232, 2.228, 20.349], [10.43, 7.651, 17.264], [4.487, 6.315, 13.238], [3.375, 10.106, 12.572], [5.253, 7.479, 14.572], [2.242, 0.567, 14.076], [4.743, 4.934, 14.622], [10.231, 6.352, 15.766], [3.284, 1.888, 15.097], [0.528, 0.52, 17.664], [4.41, 2.425, 18.383], [2.946, 7.715, 16.568], [4.806, 2.371, 16.275], [5.562, 0.642, 16.834], [0.011, 4.591, 16.931], [9.451, 7.512, 14.257], [6.9, 9.373, 15.266], [4.38, 9.338, 18.737], [9.289, 7.935, 20.167], [0.254, 1.364, 14.563], [8.447, 3.181, 16.488], [6.389, 2.247, 14.855]]}, "structure_after_r2SCAN": {"cell_angstrom": [10.5, 10.5, 30.0], "elements": "O O O O O O O O Si O Si O O O Si O Si O O Si O Si O O Si Si Si O O O Si O O O Si O Si O O O Si O O O O O O O O Si Si Si Si O Si O O O O Si O O Si O Si O Si O O O Si Si Hf O O Hf Hf O O O O Hf O O O O O Hf O Hf O O O O Hf O O Hf O Hf O Hf O O O O O O Hf O O O O Hf Hf Hf O Hf O O Hf O O O Hf O Hf O O O Hf Hf O O Hf O Hf O O O Hf O Hf O Zr O O Zr O Zr O Ra O Ra Zr O O O Ra O O O Ra O", "tags": "00101010110110110010100000011110010101010110100010100010111100111010101121212222121221211112112121121212221122221211212211212212212211211112121111111111111111111111", "positions_angstrom": [[5.346, 7.885, 5.806], [6.791, 5.822, 6.206], [7.974, 10.285, 10.678], [0.037, 2.566, 7.022], [5.905, 5.861, 12.226], [3.437, 4.273, 8.441], [8.785, 5.664, 12.138], [1.665, 0.792, 6.053], [4.478, 9.634, 11.409], [9.573, 1.677, 9.918], [1.586, 2.216, 6.816], [7.295, 4.867, 10.236], [0.568, 8.261, 11.74], [2.336, 8.826, 7.552], [8.049, 1.071, 9.701], [1.615, 2.9, 10.287], [7.77, 0.373, 6.654], [4.191, 5.452, 6.182], [7.346, 3.746, 12.704], [1.474, 7.513, 8.028], [6.879, 2.113, 10.14], [8.383, 5.905, 6.476], [7.542, 0.557, 8.25], [5.347, 9.317, 8.002], [9.937, 8.491, 6.266], [5.214, 8.133, 9.117], [2.143, 9.734, 6.191], [10.177, 3.397, 11.935], [8.357, 8.202, 12.069], [4.136, 8.495, 10.258], [9.913, 0.883, 13.245], [5.153, 6.782, 8.201], [8.458, 3.424, 8.341], [5.677, 1.8, 12.357], [2.932, 2.97, 9.256], [5.937, 9.237, 12.126], [5.375, 6.476, 6.604], [8.247, 5.576, 15.338], [8.534, 5.994, 8.101], [3.056, 7.029, 12.02], [9.028, 3.075, 6.843], [8.387, 1.409, 13.048], [9.96, 4.907, 9.901], [8.937, 9.77, 6.355], [0.96, 5.708, 11.806], [9.098, 7.178, 5.729], [3.725, 9.862, 5.75], [1.899, 6.135, 7.249], [0.509, 1.045, 11.986], [8.52, 4.809, 9.211], [7.244, 8.923, 11.158], [2.922, 4.879, 7.01], [5.168, 9.394, 6.373], [10.449, 7.977, 7.72], [9.834, 8.314, 12.788], [0.84, 8.941, 5.487], [6.672, 8.088, 9.898], [4.906, 0.322, 10.374], [9.745, 9.799, 13.477], [0.246, 2.263, 10.9], [6.382, 10.398, 5.94], [2.355, 1.893, 8.202], [1.648, 7.105, 11.268], [4.217, 2.736, 10.221], [6.986, 2.291, 13.196], [8.192, 1.866, 6.146], [5.415, 1.789, 10.748], [2.261, 3.598, 6.218], [1.673, 7.216, 9.622], [8.988, 4.465, 5.991], [10.092, 4.962, 11.514], [7.246, 5.12, 11.856], [4.579, 2.382, 23.797], [2.318, 6.239, 14.735], [3.29, 4.135, 24.167], [6.402, 5.81, 15.753], [1.914, 4.134, 22.697], [0.792, 9.384, 22.401], [8.572, 5.877, 22.207], [8.566, 9.379, 22.206], [6.249, 7.532, 16.784], [4.576, 9.382, 23.798], [7.525, 5.868, 18.559], [6.045, 5.883, 22.4], [5.73, 7.632, 24.218], [4.649, 0.701, 20.091], [3.318, 9.382, 22.215], [6.181, 4.131, 18.895], [2.381, 5.937, 18.466], [1.138, 4.191, 18.485], [2.201, 10.007, 15.244], [8.536, 7.631, 24.159], [7.306, 0.649, 20.572], [2.292, 2.567, 18.335], [1.913, 7.635, 22.699], [10.473, 5.604, 19.433], [3.285, 0.632, 24.169], [3.448, 9.434, 20.083], [4.623, 7.629, 20.303], [4.582, 5.882, 23.795], [10.02, 3.021, 18.772], [7.165, 4.134, 22.692], [2.216, 0.659, 20.566], [10.976, 7.635, 24.222], [5.732, 4.133, 24.22], [3.288, 7.635, 24.171], [7.397, 9.485, 18.476], [2.148, 4.128, 20.49], [9.824, 9.382, 23.79], [3.322, 5.886, 22.214], [0.794, 2.384, 22.401], [6.04, 9.384, 22.402], [6.342, 4.071, 16.821], [9.826, 2.383, 23.791], [8.558, 9.514, 20.106], [5.985, 0.606, 18.599], [5.728, 0.633, 24.222], [3.402, 2.358, 20.026], [8.535, 0.635, 24.155], [10.975, 0.633, 24.219], [3.62, 5.833, 20.112], [9.764, 0.494, 19.698], [8.538, 4.135, 24.168], [7.354, 7.657, 20.542], [7.158, 0.634, 22.69], [8.568, 2.391, 22.207], [0.994, 7.421, 18.902], [0.797, 5.885, 22.406], [10.979, 4.132, 24.221], [2.116, 9.115, 18.595], [1.911, 0.634, 22.697], [9.826, 5.881, 23.793], [7.408, 2.252, 18.547], [7.664, 4.134, 20.478], [7.16, 7.634, 22.689], [5.025, 5.843, 18.567], [6.102, 7.648, 18.816], [4.739, 4.04, 20.335], [2.109, 7.544, 20.612], [3.32, 2.38, 22.215], [8.692, 6.053, 20.097], [6.042, 2.384, 22.402], [8.726, 2.21, 20.042], [11.117, 7.555, 16.877], [4.187, 6.02, 13.47], [3.414, 10.14, 12.486], [5.286, 7.263, 14.44], [2.347, 0.758, 13.916], [4.923, 4.611, 14.774], [10.966, 6.272, 15.426], [3.462, 2.031, 14.891], [0.871, 0.578, 17.496], [4.878, 2.526, 18.231], [3.447, 8.095, 16.426], [5.039, 2.565, 16.029], [5.634, 0.698, 16.585], [0.535, 4.59, 16.587], [9.986, 7.342, 14.006], [6.918, 9.395, 14.937], [4.844, 9.303, 18.496], [9.732, 7.947, 19.687], [0.273, 1.467, 14.471], [8.84, 3.189, 16.193], [6.646, 2.152, 14.746]]}, "run_times": ["melt and quench of 2 cells with the learned potential PET-MAD, 64 runs (164 atoms): 1,951 to 5,797 s each on 4 vCPUs (AMD EPYC, Intel Xeon).", "r²SCAN relaxation, 128 runs (164 atoms): 260 to 1,866 s each on 16 vCPUs (AMD EPYC, Intel Xeon).", "HSE06 single point, 4 runs (164 atoms): 632 to 1,075 s each on 16 vCPUs (AMD EPYC, Intel Xeon)."]}